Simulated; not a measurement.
{"formula": "Sr3OsO6", "space_group": "P-1", "property": "surface energy and work function", "of": {"face": "(0 1 0)", "terminations": ["Sr, with O at 0.98 Å beneath it as cut", "O, with Sr at 0.29 Å beneath it as cut"]}, "method": {"name": "r²SCAN on a slab", "program": "dft", "known_error": "In our r²SCAN tests on four faces of Fe and Ni, work functions were 0.25 to 1.0 eV too low, and Fe's mean surface energy matched measurement; other magnets' are untested."}, "notes": ["The slab was started in the crystal's magnetic order, and no other was tried at the face.", "The surface stress is rough: in our test on one face of a metal, it went from 0.8 to 1.9 N/m with the mesh and the thickness.", "The moments are sizes, for each element's outermost atoms, however deep those lie. Each is within a sphere whose radius is about 0.4 of its atom's shortest bond, so a change in that bond at the face changes the value by that alone.", "The cut breaks 16.5 Sr–O (2.38 to 2.56 Å) bonds per nm², besides 13.2 Sr–O (3.32 to 3.33 Å) contacts, for the two new faces together.", "The slab's two sides differ, so its energy and stress are their means, and any pair of numbers is in the order of the terminations.", "The slab is bare and stoichiometric. A learned potential (PET-OMat) chose its cut and starting positions, from which r²SCAN relaxed it, with its middle held. A reconstruction may have been missed, and no other thickness was tried.", "The values leave out spin–orbit coupling.", "The remaining notes are on the crystal's structure and ground state.", "Without a U, r²SCAN can turn an insulating oxide or halide with moments into a metal.", "The magnetic orders were compared without spin–orbit coupling, which is strong on Os, and can change which is lowest.", "r²SCAN can give a metal moments that are too large, or that the real one lacks, and can choose the wrong order."], "caution": "Some of these results are doubtful; see the notes after them.", "values": {"mean_surface_energy_J_per_m2": 1.01, "work_function_eV": [1.53, 3.75], "mean_tensile_surface_stress_averaged_over_directions_N_per_m": 1.4, "outer_atoms_move_out_from_slab_middle_A": [{"Sr": 0.02}, {"O": -0.15}], "moment_within_spheres_of_topmost_atoms_μB": [{"Os": 1.33}, {"Os": 0.37}], "their_moment_within_spheres_in_the_crystal_μB": [{"Os": 0.86}, {"Os": 0.86}]}, "structure": {"cell": {"a": 5.825, "b": 5.846, "c": 5.914, "alpha": 90.05, "beta": 118.63, "gamma": 119.01}, "sites": [["Sr", "1a", 0, 0, 0], ["Sr", "2i", 0.4953, 0.2598, 0.7248], ["Os", "1g", 0, 0.5, 0.5], ["O", "2i", 0.0238, 0.7999, 0.362], ["O", "2i", 0.0687, 0.6798, 0.816], ["O", "2i", 0.4542, 0.6741, 0.6787]], "relaxed_in": "r²SCAN", "starting_structure": "a calculated one from the Open Quantum Materials Database", "slab": {"atoms": 60, "thickness_A": 14.6, "surface_cell": {"a": 5.91, "b": 10.23, "gamma": 88.1}}}, "ground_state": {"method": "r²SCAN", "program": "dft", "energy_above_hull_meV_per_atom": 30, "magnetic_order": "antiferromagnetic"}, "notes_on_the_results": {"notes": ["Those differ slightly, which adds to the error of any difference between the runs, and can by itself fail a check.", "Another cut of this face, which the learned potential puts about as low or lower, wasn't calculated to the end or failed a check.", "The remaining notes are on the crystal's structure and ground state.", "The crystal lies 30 meV per atom above another structure of this formula, one built by analogy with a form of Sr₃TeO₆, in space group P-1 too but with its atoms arranged differently.", "Spin–orbit coupling takes the ground state's density of states at the Fermi level from 0.20 to 0.01 per eV per atom."]}, "run_times": {"this_property": ["The learned potential PET-OMat, first guess at the structure, which DFT may not use (20 atoms): 12 s on 4 vCPUs (AMD EPYC).", "The learned potential PET-OMat, screening and relaxations of candidate slabs, 3 runs (at most 96 atoms): from 2.0 min (1 face) to 9.6 min (12 faces) on 16 vCPUs (AMD EPYC), summing to 14 min.", "r²SCAN relaxation in a fixed cell, 5 runs (spin-polarised, cell with vacuum): from 5.7 min (40 atoms, 49 k-points, 7 steps) to 9.0 min (80 atoms, 25 k-points, 9 steps) on 16 vCPUs (AMD EPYC), summing to 34 min.", "r²SCAN single point, 9 runs (spin-polarised): from 82 s (20 atoms, 840 k-points) to 9.8 min (80 atoms, 49 k-points, cell with vacuum) on 16 vCPUs (AMD EPYC), summing to 46 min.", "r²SCAN relaxation in a fixed cell, 2 runs (60 atoms, 28 k-points, spin-polarised, cell with vacuum): 55 min (7 steps) and 98 min (12 steps) on 16 vCPUs (AMD EPYC).", "r²SCAN single point, 2 runs (60 atoms, 60 k-points, spin-polarised, cell with vacuum): 52 to 55 min each on 16 vCPUs (AMD EPYC).", "Together these used 94 vCPU-hours.", "These runs were for 7 cuts of its faces together."]}}